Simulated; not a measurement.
{"material": "amorphous In₆₀Sn₃₅Ga₅ oxide", "nominal_atomic_percent": {"Ga": 1.87, "In": 22.43, "O": 62.62, "Sn": 13.08}, "how_its_cells_were_made": "The learned potential PET-MAD-S 1.6 cooled 6 melts of about 99 atoms (starting temperature 3600 to 3900 K) at 79 to 85 K/ps, with its pressure corrected to DFT's, to 45% of their starting temperature, and then to 300 K in a few ps. VASP, in r²SCAN+rVV10 without spin, then relaxed each glass's atoms and volume at 0 K. Springs kept the hot anions from pairing. So fast a quench leaves more disorder than a real glass has, and the composition may really crystallise or unmix.", "cell": "Number 5 of 6. One cell's values scatter about the glass's.", "atoms_in_the_cell": {"Ga": 2, "In": 22, "O": 62, "Sn": 13}, "structure": {"method": "A learned potential's quench, last relaxed in r²SCAN+rVV10 by our DFT code.", "cubic_cell_side_angstrom": 11.014, "positions_angstrom": {"Ga": [[3.44, 7.17, 10.88], [5.04, 4.45, 1.52]], "In": [[8.88, 10.04, 0.84], [6.18, 6.39, 7.25], [7.75, 0.78, 3.76], [1.08, 9.53, 9.91], [5.68, 9.12, 2.1], [0.59, 7.03, 1.52], [10.31, 3.09, 4.22], [2.69, 9.44, 3.7], [8.48, 6.54, 2.34], [8.55, 5.56, 9.72], [3.87, 8.65, 7.13], [6.82, 3.33, 8.01], [9.08, 1.45, 9.75], [5.67, 0.91, 0.63], [4.58, 1.59, 3.57], [9.38, 5.74, 6.42], [0.61, 8.98, 6.67], [1.87, 1.15, 1.28], [9.07, 8.86, 8.58], [6.72, 0.1, 6.97], [1.48, 2.23, 9.25], [5.03, 6.54, 4.19]], "O": [[6.37, 2.29, 4.47], [6.02, 3.01, 0.93], [5.22, 4.77, 8.33], [3.03, 2.59, 4.77], [9.94, 2.87, 0.44], [1.93, 8.13, 0.34], [2.79, 6.51, 9.22], [3.6, 0.02, 4.68], [6.12, 5.31, 2.8], [5.01, 10.81, 10.0], [4.9, 8.16, 0.25], [3.95, 3.44, 2.55], [10.26, 5.46, 2.3], [9.9, 8.35, 1.79], [2.13, 9.36, 8.08], [1.25, 10.42, 2.38], [9.93, 10.35, 10.13], [3.18, 5.64, 4.5], [0.82, 2.75, 2.74], [5.16, 7.76, 8.48], [10.12, 10.26, 7.3], [0.37, 6.81, 6.55], [10.63, 1.9, 8.53], [6.11, 0.15, 2.65], [10.99, 7.98, 8.95], [7.93, 3.38, 9.8], [8.28, 6.21, 4.5], [2.58, 8.17, 5.59], [5.75, 7.83, 5.69], [7.86, 7.59, 9.81], [7.24, 8.13, 3.07], [0.96, 10.4, 5.07], [7.33, 10.25, 5.22], [1.67, 2.98, 0.19], [8.87, 3.86, 5.58], [7.85, 1.16, 0.41], [7.32, 10.02, 8.64], [9.8, 8.67, 4.85], [1.85, 5.28, 1.97], [8.3, 7.62, 6.91], [10.12, 5.27, 8.34], [5.58, 1.83, 7.49], [0.5, 2.17, 5.9], [7.72, 5.16, 7.75], [4.75, 10.45, 7.22], [2.46, 1.19, 7.58], [3.82, 0.74, 1.74], [1.08, 7.91, 3.44], [0.71, 4.73, 4.65], [1.77, 0.38, 10.35], [3.77, 2.5, 9.66], [8.4, 3.23, 2.92], [1.81, 4.25, 8.58], [0.13, 5.74, 10.79], [8.2, 1.51, 7.65], [6.91, 9.68, 0.52], [5.88, 5.06, 5.55], [9.32, 10.92, 2.62], [9.41, 1.24, 4.86], [4.18, 8.15, 3.06], [7.94, 5.31, 0.69], [4.15, 5.37, 0.16]], "Sn": [[1.47, 6.57, 4.9], [2.12, 1.05, 5.62], [7.79, 8.29, 5.05], [10.68, 9.67, 3.4], [6.16, 8.89, 9.83], [9.99, 1.17, 6.75], [2.33, 4.03, 3.54], [0.8, 6.08, 8.9], [4.17, 0.86, 8.53], [3.63, 4.51, 9.38], [7.21, 4.17, 4.37], [8.02, 3.26, 0.89], [0.32, 4.13, 1.1]]}}, "density": {"method": "The volume that VASP's r²SCAN+rVV10 gave after the learned potential's quench.", "known_error": "It was 4% from the measured density (root mean square) in 45 oxide glasses and dense films.", "g_per_cm3": 6.46}, "thermal_conductivity": {"method": "Calculated by the harmonic theory of Allen and Feldman, in r²SCAN+rVV10 without spin, by our plane-wave PAW DFT code. That relaxed the cell's atoms again at its volume, to 0.003 eV/Å, and found its force constants by perturbation theory, at 500 eV and Γ. They were interpolated to 4×4×4 wavevectors, with the long-ranged forces of the Born charges. A mode's diffusivity sums its couplings to the others by the heat flux, and we gave that sum's delta function a Gaussian's standard deviation of 1 meV, which is four spacings of the lower half of the modes. The modes have Bose–Einstein statistics, and the structure is frozen at every temperature. Anharmonicity, the long free paths of sound waves, any electrons' heat and a film's interfaces are left out.", "known_error": "It usually reads low, and it failed its check on films. For about 55 bulk oxide glasses at room temperature, it gave a median 0.8 of the measured value, and 0.65 to 1.1 for eight in ten. About a quarter of those were measured as diffusivities, which we multiplied by our own heat capacities. For 19 oxide and nitride films the median was 0.8 too, but that range was 0.5 to 1.6, and it predicted the changes between one laboratory's films no better than assuming none. In–Zn and In–Ga–Zn oxides read 0.45 to 0.75, and no oxide of Hf or Zr could be checked. Other temperatures are nearly unchecked, and the cold values can be much lower still, as Si₃N₄'s was at 100 K.", "cautions": ["Some of these results are doubtful; see the notes after them."], "at_300_k_w_per_m_k": 0.722, "along_x_y_and_z_at_300_k_w_per_m_k": [0.767, 0.695, 0.703], "by_temperature_w_per_m_k": {"100 K": 0.414, "150 K": 0.536, "200 K": 0.621, "250 K": 0.68, "300 K": 0.722, "400 K": 0.773, "500 K": 0.8, "600 K": 0.817}, "notes_on_the_results": {"cautions": ["In this cell, the Bragg reflections are near or over our limit for a glass, so there may be some crystalline order."]}}, "dielectric_response": {"method": "Perturbation theory in r²SCAN+rVV10 by our DFT code, on a shifted 2×2×2 mesh, with the ions' part from the harmonic modes at Γ. One soft mode can dominate that part in a cell.", "known_error": "These weren't themselves checked against measurements. In 356 oxide cells both constants were a median 2% above those of a method in VASP, whose static constant erred by about 25% against measured oxides. That one was 1.6 to 1.8 times too high for five of nine films with much La or Zr, and only 0.4 to 0.6 of the four highest measured constants, those of Nb₂O₅, SrTa₂O₆, LaLuO₃ and a bismuth borate.", "electronic_dielectric_constant": 4.22, "static_dielectric_constant": 15.5, "mean_born_charges_e": {"Ga": 3.0, "In": 3.28, "O": -2.09, "Sn": 3.94}}, "run_times": ["r²SCAN+rVV10 relaxation, perturbation theory with a field and Allen–Feldman sums in our DFT code (99 atoms): 772 s on 16 vCPUs (Intel Xeon)."]}